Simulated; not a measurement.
{"formula": "BaLaFeO4", "space_group": "I4mm", "property": "band gap", "method": {"name": "HSE06, without phonons or spin–orbit coupling", "program": "dft", "known_error": "In our tests on 44 magnetic insulators of 3d metals, HSE06 missed the measured gap, mostly an edge of absorption, by 0.7 eV on average, and was usually too wide."}, "notes": ["Whether the gap is direct is judged in the zone of the magnetic cell, which is twice as large as the crystal's primitive cell and folds its bands.", "Excitations within a partly filled d shell can absorb light far below this gap.", "The remaining notes are on the crystal's structure and ground state.", "r²SCAN+U can choose the wrong magnetic order, or give one to a crystal that really has none."], "structure": {"cell": {"a": 3.951, "c": 12.967}, "sites": [["Ba", "2a", 0, 0, 0], ["La", "2a", 0, 0, 0.2842], ["Fe", "2a", 0, 0, 0.6465], ["O", "2a", 0, 0, 0.4681], ["O", "2a", 0, 0, 0.8045], ["O", "4b", 0, 0.5, 0.1546]], "relaxed_in": "r²SCAN+U (U = 2.5 eV on Fe)", "starting_structure": "a calculated one from the Materials Project"}, "values": {"band_gap_eV": 3.49, "gap_type": "direct", "least_direct_gap_eV": 3.49, "sizes_of_the_largest_moments_within_atomic_spheres_μB": {"Fe": 3.94, "O": 0.12}}, "ground_state": {"method": "r²SCAN+U", "program": "dft", "energy_above_hull_meV_per_atom": 33, "band_gap_eV": 2.57, "magnetic_order": "antiferromagnetic"}, "notes_on_the_results": {"notes": ["The remaining notes are on the crystal's structure and ground state.", "Another structure of this formula, one built by analogy with a form of BaLaGaO₄, in space group P2_12_12_1, lies 26 meV per atom below the crystal."]}, "run_times": {"this_property": ["HSE06 single point with band energies (14 atoms, 36 k-points, bands at 3 k-points, spin-polarised): 22 s on 16 vCPUs (AMD EPYC)."]}}